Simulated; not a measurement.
{"formula": "Zr2GeSiTe2", "space_group": "P-4m2", "property": "plasma frequency and Fermi velocity", "method": {"name": "r²SCAN+rVV10", "program": "The DFT code and BoltzTraP2 26.3.1", "known_error": "In our tests on 28 metals, its plasma frequencies missed the measured ones by 13% in the median and were mostly too high, most of all in the magnets Fe and FeSn, at 1.7 and 2.6 times the measured."}, "notes": ["BoltzTraP2 interpolated the bands from 2394 irreducible k-points. The sums over the Fermi surface are at 300 K, without spin–orbit coupling. The plasma frequency is Drude's, unscreened. All electrons are taken to have one mean free path λ, which isn't calculated. Correlations that make electrons heavier are left out."], "structure": {"cell": {"a": 3.724, "c": 9.775}, "sites": [["Zr", "2g", 0, 0.5, 0.219], ["Ge", "1a", 0, 0, 0], ["Si", "1b", 0.5, 0.5, 0], ["Te", "2g", 0, 0.5, 0.647]], "relaxed_in": "r²SCAN+rVV10", "starting_structure": "a calculated one from the Open Quantum Materials Database"}, "values": {"plasma_frequency_eV": 3.27, "rms_fermi_velocity_1e5_m_per_s": 7.04, "resistivity_times_mean_free_path_1e-16_ohm_m2": 34.3, "lowest_plasma_frequency_eV": 1.32, "highest_plasma_frequency_eV": 3.9, "resistivity_times_mean_free_path_along_best_axis_1e-16_ohm_m2": 24.9, "resistivity_times_mean_free_path_along_worst_axis_1e-16_ohm_m2": 139}, "ground_state": {"method": "r²SCAN+rVV10", "program": "dft", "energy_above_hull_meV_per_atom": 4, "magnetic_order": "none"}, "notes_on_the_results": {"notes": ["The plasma frequency is 3.90 eV in the ab plane and 1.32 along c, with a root mean square of 3.27. On their own k-mesh, these sums have 0.19 states per eV and atom at the Fermi level.", "The resistivity times λ is 24.9 × 10⁻¹⁶ Ω m² in the ab plane and 139 along c, with a harmonic mean of 34.3."]}, "run_times": {"this_property": ["r²SCAN+rVV10 single point with band energies (6 atoms, 324 k-points, bands at 72 k-points): 15 s on 4 vCPUs (AMD EPYC).", "r²SCAN+rVV10 single point with band energies, 8 runs (6 atoms, 324 k-points): from 8 s (bands at 164 k-points) to 31 s (bands at 2,394 k-points) on 16 vCPUs (AMD EPYC), summing to 1.9 min.", "BoltzTraP2, band interpolation and Boltzmann transport, 5 runs (6 atoms, 4 bands): from 4 s (164 irreducible k-points) to 41 s (2,394 irreducible k-points) on 4 vCPUs (Intel Xeon), summing to 67 s.", "Together these used 36 vCPU-minutes."]}}